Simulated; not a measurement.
{"formula": "ZnMoF5", "space_group": "C2/c", "property": "Bader charges", "method": {"name": "r²SCAN+U (U = 2.7 eV on Mo), with Bader's analysis of the density", "program": "our DFT code", "known_error": "In our tests on over 100 crystals, our DFT code's and VASP's mean charges of an element differed by 0.01 e in the median, and by about 0.3 e at most, in perchlorates, where our DFT code's match a calculation with all the electrons."}, "notes": ["A Bader charge is not an oxidation state: in a salt it's usually smaller, and in an alloy it also counts how the atoms share the space.", "Our own script averages the atoms' charges, and gives any maximum of the density on a bond between two like atoms of a non-metal or metalloid to those atoms.", "The remaining notes are on the crystal's structure and ground state.", "The gap in r²SCAN+U may be too narrow, but a U on Mo or W can also open a gap in a crystal that is really a metal.", "r²SCAN+U can choose the wrong magnetic order, or give one to a crystal that really has none."], "caution": "The crystal's structure or ground state is in some doubt; see the notes after the results.", "structure": {"cell": {"a": 8.568, "b": 6.447, "c": 7.668, "beta": 115.16}, "sites": [["Zn", "4e", 0, 0.5156, 0.25], ["Mo", "4a", 0, 0, 0], ["F", "4e", 0, 0.8724, 0.25], ["F", "8f", 0.0311, 0.308, 0.455], ["F", "8f", 0.2424, 0.4383, 0.8503]], "relaxed_in": "r²SCAN+U (U = 2.7 eV on Mo)", "starting_structure": "a calculated one from the Alexandria database"}, "values": {"mean_charges_e": {"Zn": 1.55, "Mo": 2.21, "F": -0.75}, "mean_basin_volumes_Å3": {"Zn": 9.2, "Mo": 13.3, "F": 14.7}}, "ground_state": {"method": "r²SCAN+U", "program": "our DFT code", "energy_above_hull_meV_per_atom": 64, "magnetic_order": "antiferromagnetic", "kind_of_order_is_decided_in_this_method": false}, "notes_on_the_results": {"notes": ["The remaining notes are on the crystal's structure and ground state.", "The crystal's relaxation moved far from the starting structure.", "The magnetic order is undecided, since the lowest states are too close to rank with confidence.", "The gap depends on the order: in r²SCAN+U and on the same k-points, another state, with a net moment of 3.0 μB per formula unit, has a gap that is 0.32 eV narrower."]}, "run_times": {"this_property": ["Our DFT code, r²SCAN+U single point with Bader charges (14 atoms, 245 k-points, spin-polarised): 35 s on 16 vCPUs (AMD EPYC)."]}}